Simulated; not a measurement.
{"material": "amorphous Sn₆₄Ga₂₀Si₁₆ oxide", "family": "amorphous oxide semiconductors", "design": {"base": "Sn", "second": "Si", "second_percent": 16, "third": "Ga", "third_percent": 20, "fourth": null, "fourth_percent": 0}, "nominal_atomic_percent": {"Ga": 6.9, "O": 65.52, "Si": 5.52, "Sn": 22.07}, "method": "One cell of this glass, which learned potentials quenched from the melt and DFT then relaxed. One cell's values scatter about the glass's. Springs kept the hot anions from pairing. So fast a quench leaves more disorder than a real glass has, and the composition may really crystallise or unmix. VASP then calculated the cells in r²SCAN+rVV10 at one k-point, without spin. A cell counts as relaxed if no force is over 0.15 eV/Å. A learned potential proposes how the ions follow a strain or a field, and directions in which it slides are pinned. That can leave one cell's modulus a fifth too high. The moduli are Voigt's averages, an upper bound. Neighbours are counted within 1.32 times the cation's usual distance to its three nearest anions, and their means are over the cations. The mean bond length averages each kind of bond's median. The formation energy is from the elements' crystals and molecules, whose runs had their own cutoff and k-meshes, with no correction. The electrons' responses are plain r²SCAN's. ε∞ is from our DFT code, by perturbation theory on a 3×3×3 mesh, with the cells as VASP had relaxed them. The ions' part of κ is VASP's, with Born charges from a finite field at one k-point. The spectrum is VASP's, of independent electrons on a 3×3×3 mesh, with the empty bands raised by HSE06's shift. Tauc's line is fitted where α is 30,000 to 200,000 per cm, and no gap is given where it ends well below the cells' lowest transitions. The index is at 633 nm, from our DFT code's ε∞, with that spectrum's dispersion.", "check_against_measurements": {"summary": "Against measurements on dense films and bulk glasses of oxides and oxynitrides, this method's mean error, and its root-mean-square error in a change, were: density 1% low and 5% (45 cases); Young's modulus 18% low and 21% (29 cases); index 1% high and 3% (34 cases); dielectric constant κ 3% low and 37% (76 cases); Tauc gap 13% low and 23% (31 cases, and 1 with no value). Over amorphous materials of all sorts, they were 1% high and 2% for 50 bond lengths, and 1% high and 13% for 53 coordination numbers. No formation energy or thermal conductivity was compared. Those cases had ε∞ from VASP's finite field at one k-point, so the index and κ with our DFT code's ε∞ haven't been compared with measurements.", "properties": {"density": {"bar": "met", "least_change_taken_as_resolved": "12%"}, "Young's modulus": {"bar": "missed, with an error in a change of 21% (23% among films), against a bar of 11% and 64% for predicting no change", "least_change_taken_as_resolved": "26%"}, "refractive index": {"bar": "missed, with an error in a change of 4.1% among films, against a bar of 3.5% and 19% for predicting no change", "least_change_taken_as_resolved": "7%"}, "dielectric constant κ": {"bar": "missed, with an error in a change of 37% (45% among films), against a bar of 15% and 90% for predicting no change", "least_change_taken_as_resolved": "57%"}, "mean bond length": {"bar": "missed, with an error in a change of 2.7% among films, against a bar of 2% and 22% for predicting no change", "least_change_taken_as_resolved": "4%"}, "mean coordination number": {"bar": "missed, with an error in a change of 13% (15% among films), against a bar of 10% and 69% for predicting no change", "least_change_taken_as_resolved": "17%"}}}, "atoms_in_the_cell": {"Ga": 8, "O": 66, "Si": 5, "Sn": 22}, "density_g_per_cm3": 5.616, "youngs_modulus_gpa": 108.442, "mean_coordination": 5.429, "mean_bond_length_angstrom": 1.994, "formation_energy_ev_per_atom": -1.922, "static_dielectric_constant": 11.916, "refractive_index": 2.003, "tauc_gap_ev": 2.588, "bulk_modulus_gpa": 100.402, "shear_modulus_gpa": 41.077, "electronic_dielectric_constant": 3.833, "hse06_gap_between_levels_at_gamma_ev": 2.093, "failures": [], "structure_from_the_learned_potential": {"cubic_cell_side_angstrom": 10.903, "positions_angstrom": {"Ga": [[1.271, 1.781, 0.881], [0.799, 0.637, 8.493], [9.935, 5.568, 4.054], [5.962, 2.04, 0.233], [10.107, 2.222, 3.159], [4.223, 2.467, 2.481], [9.918, 3.292, 8.263], [5.977, 1.393, 6.52]], "O": [[9.138, 9.24, 2.731], [5.702, 8.424, 10.406], [10.822, 4.999, 8.262], [4.197, 6.267, 10.619], [0.574, 9.741, 3.927], [4.764, 5.534, 6.562], [6.497, 9.987, 3.241], [7.039, 5.708, 0.612], [6.31, 3.068, 9.474], [1.02, 0.525, 2.181], [8.726, 9.52, 5.745], [7.325, 7.852, 4.182], [1.775, 1.132, 10.148], [3.006, 10.177, 5.639], [0.778, 5.366, 3.698], [1.689, 7.939, 6.234], [7.329, 0.698, 10.726], [3.27, 5.668, 4.525], [4.325, 8.245, 2.089], [9.038, 3.683, 3.72], [2.351, 4.68, 7.397], [5.658, 5.864, 2.741], [9.773, 7.427, 4.903], [9.193, 2.985, 9.892], [6.074, 5.65, 8.8], [9.638, 5.101, 5.852], [8.936, 5.874, 2.417], [8.297, 4.46, 7.926], [6.453, 3.205, 6.467], [0.855, 2.726, 8.379], [5.454, 1.147, 1.867], [2.098, 7.605, 3.316], [3.71, 3.547, 9.35], [5.003, 3.608, 1.049], [2.705, 2.78, 1.284], [3.211, 10.095, 3.12], [7.087, 0.343, 7.603], [10.155, 10.763, 0.22], [7.908, 1.425, 5.154], [9.455, 2.396, 6.772], [1.105, 9.612, 8.863], [0.092, 10.741, 6.46], [4.948, 0.658, 10.057], [1.612, 4.755, 10.149], [0.299, 1.811, 4.498], [7.214, 5.172, 4.638], [4.878, 9.304, 8.121], [7.641, 3.213, 0.946], [9.825, 0.371, 8.627], [2.856, 5.503, 1.936], [6.13, 3.048, 3.488], [2.525, 0.474, 7.771], [10.221, 8.204, 0.323], [4.53, 2.102, 7.447], [4.756, 7.921, 5.257], [1.746, 8.989, 1.165], [7.7, 7.134, 6.699], [8.889, 6.103, 9.806], [5.483, 0.554, 4.968], [7.232, 8.07, 1.548], [10.185, 8.017, 7.698], [3.182, 7.372, 8.099], [10.556, 2.601, 1.343], [3.269, 1.901, 3.927], [8.655, 1.144, 2.479], [8.067, 9.047, 9.366]], "Si": [[2.184, 5.98, 3.277], [7.614, 8.868, 2.909], [8.297, 7.967, 5.481], [1.366, 4.308, 8.628], [2.797, 8.693, 2.324]], "Sn": [[7.661, 4.43, 9.956], [3.292, 4.484, 0.293], [1.813, 0.565, 4.113], [3.484, 1.562, 9.109], [7.246, 4.479, 2.55], [6.825, 1.139, 3.405], [5.473, 6.133, 4.73], [2.824, 6.275, 6.404], [2.767, 9.366, 7.532], [9.283, 6.218, 7.67], [4.629, 9.741, 4.495], [10.885, 9.705, 1.83], [10.04, 9.318, 9.427], [5.237, 3.981, 7.931], [9.011, 1.571, 0.443], [6.461, 10.247, 9.391], [5.454, 7.046, 1.069], [8.229, 3.626, 5.679], [9.0, 0.441, 6.688], [0.03, 8.914, 5.676], [8.752, 6.955, 0.708], [4.983, 7.321, 8.933]]}}, "structure_relaxed_by_dft": {"cubic_cell_side_angstrom": 10.888, "positions_angstrom": {"Ga": [[1.269, 1.786, 0.886], [0.797, 0.638, 8.482], [9.908, 5.566, 4.041], [5.957, 2.044, 0.235], [10.097, 2.217, 3.157], [4.221, 2.471, 2.494], [9.906, 3.291, 8.244], [5.974, 1.38, 6.523]], "O": [[9.126, 9.226, 2.731], [5.686, 8.422, 10.387], [10.823, 5.002, 8.223], [4.198, 6.256, 10.584], [0.569, 9.726, 3.925], [4.768, 5.531, 6.556], [6.479, 9.971, 3.233], [7.023, 5.703, 0.591], [6.306, 3.055, 9.45], [1.003, 0.543, 2.201], [8.702, 9.515, 5.731], [7.302, 7.837, 4.172], [1.775, 1.123, 10.142], [2.99, 10.135, 5.634], [0.774, 5.365, 3.694], [1.673, 7.901, 6.235], [7.326, 0.689, 10.714], [3.272, 5.65, 4.514], [4.328, 8.247, 2.086], [9.02, 3.685, 3.71], [2.378, 4.67, 7.401], [5.65, 5.863, 2.733], [9.747, 7.418, 4.891], [9.183, 2.984, 9.877], [6.082, 5.636, 8.776], [9.619, 5.1, 5.845], [8.922, 5.874, 2.398], [8.283, 4.453, 7.91], [6.447, 3.196, 6.467], [0.861, 2.716, 8.364], [5.443, 1.141, 1.868], [2.108, 7.606, 3.32], [3.706, 3.538, 9.347], [5.01, 3.621, 1.05], [2.714, 2.779, 1.283], [3.204, 10.101, 3.112], [7.092, 0.329, 7.609], [10.158, 10.761, 0.219], [7.897, 1.419, 5.142], [9.445, 2.393, 6.752], [1.115, 9.585, 8.856], [0.097, 10.724, 6.451], [4.944, 0.649, 10.046], [1.599, 4.737, 10.147], [0.285, 1.809, 4.52], [7.202, 5.162, 4.633], [4.887, 9.294, 8.095], [7.629, 3.207, 0.942], [9.804, 0.362, 8.615], [2.85, 5.518, 1.919], [6.105, 3.046, 3.488], [2.529, 0.466, 7.76], [10.216, 8.193, 0.338], [4.512, 2.087, 7.435], [4.752, 7.91, 5.262], [1.74, 8.99, 1.161], [7.675, 7.132, 6.7], [8.897, 6.091, 9.789], [5.476, 0.54, 4.972], [7.215, 8.065, 1.535], [10.164, 8.014, 7.683], [3.188, 7.359, 8.086], [10.539, 2.619, 1.34], [3.248, 1.913, 3.935], [8.642, 1.138, 2.469], [8.067, 9.012, 9.408]], "Si": [[2.183, 5.978, 3.272], [7.598, 8.856, 2.899], [8.273, 7.962, 5.474], [1.369, 4.299, 8.617], [2.797, 8.696, 2.319]], "Sn": [[7.647, 4.427, 9.932], [3.29, 4.482, 0.29], [1.803, 0.573, 4.134], [3.482, 1.552, 9.104], [7.224, 4.472, 2.537], [6.812, 1.132, 3.401], [5.474, 6.132, 4.72], [2.829, 6.259, 6.392], [2.765, 9.346, 7.531], [9.269, 6.213, 7.658], [4.616, 9.725, 4.483], [10.869, 9.705, 1.833], [10.039, 9.295, 9.42], [5.218, 3.968, 7.914], [9.003, 1.575, 0.439], [6.461, 10.224, 9.391], [5.439, 7.036, 1.06], [8.214, 3.623, 5.67], [8.991, 0.442, 6.671], [0.034, 8.895, 5.664], [8.733, 6.955, 0.694], [4.999, 7.308, 8.903]]}}, "run_times": ["r²SCAN response to a field in our DFT code, 4 runs (99 to 101 atoms): 27 to 36 s each on one H100."]}